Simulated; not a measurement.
{"formula": "SrPt4ZnSb", "space_group": "R-3", "property": "orbital make-up of the electronic states", "method": {"name": "r²SCAN, with Löwdin's projections of the states", "program": "our DFT code", "known_error": "In our tests on 61 crystals, our DFT code and VASP agreed within 0.05 eV on a centre and 1 point on a share nine times in ten, but another choice of orbitals often changes a share by 10 to 60% of itself, and typically moves a centre by 0.1 eV, or by 0.3 for an early metal's d and 0.7 for a metal's p."}, "notes": ["Our DFT code projects the states on free atoms' orbitals, made orthogonal by Löwdin's method, and our own script averages over energy, so counts and shares are approximate.", "A shell's centre is the mean energy of the middle 80% of its filled states, over all its element's atoms, and its marks are the means around their 10% and 90% points. Its count includes its share of the bonds, so a formally empty shell has one too.", "In our tests against measurement (in arXiv:1505.05245 and arXiv:2007.11150), r²SCAN put the d states of Zn and Cd 1.6 to 3.2 eV too high.", "Energies are from the Fermi level, and states are counted down to −12 eV, or −17 for Zn 3d, Sb 5s and Sb 5p. A shell may have gaps between its marks, so its centre is a mean and needn't be a level. Weight in a distant band can pull a mark far out, and the centre too.", "Densities of states are of both spins, and are converged to about 5%, except beside narrow peaks and in dips. Those at the Fermi level are averaged over about 0.1 eV, so beside a steep edge they take in its tail.", "The rest of the states lies in shells that aren't named, such as most elements' outer s, or in no orbital, as between the atoms. Most metals' empty p shells aren't projected on, so their neighbours' counts and shares take in part of that weight.", "The empty d shell of Sr is projected on for the shares, and not for the counts.", "The d shell of Sr is wide enough to take in part of the neighbours' states, so its weight at the Fermi level can be too high.", "These states are calculated without spin–orbit coupling, which would split Pt 5d and Sb 5p."], "values": {"filled_shells": {"Pt 5d": {"electrons_per_atom": 9.2, "centre_eV": -3.3, "lower_mark_eV": -5.6, "upper_mark_eV": -1.4}, "Zn 3d": {"electrons_per_atom": 10.0, "centre_eV": -7.51, "lower_mark_eV": -7.7, "upper_mark_eV": -6.6}, "Sb 5s": {"electrons_per_atom": 1.7, "centre_eV": -10.03, "lower_mark_eV": -11.2, "upper_mark_eV": -2.8}, "Sb 5p": {"electrons_per_atom": 3.3, "centre_eV": -4.36, "lower_mark_eV": -6.5, "upper_mark_eV": -0.9}}, "states_at_the_fermi_level_per_eV_per_atom": 0.21, "mean_states_per_eV_per_atom_in_ranges_from_the_fermi_level": {"−1.5 to 0 eV": 0.56, "−0.3 to 0 eV": 0.26, "0 to 0.3 eV": 0.29, "0 to 1.5 eV": 0.39}, "shares_at_the_fermi_level_percent": {"Pt 5d": 51, "Sb 5p": 18, "Sr 4d": 7, "Sb 5s": 1, "the rest": 23}, "states_at_the_fermi_level_per_eV_per_atom_of_its_element": {"Sr 4d": 0.098, "Pt 5d": 0.19, "Zn 3d": 0.006, "Sb 5s": 0.021, "Sb 5p": 0.27}}, "structure": {"cell": {"a": 5.453, "c": 30.312}, "sites": [["Sr", "3a", 0, 0, 0], ["Sr", "3b", 0, 0, 0.5], ["Pt", "6c", 0, 0, 0.1881], ["Pt", "18f", 0.0006, 0.4556, 0.0689], ["Zn", "6c", 0, 0, 0.3334], ["Sb", "6c", 0, 0, 0.1048]], "relaxed_in": "r²SCAN", "starting_structure": "a calculated one, made by putting other elements into a structure from the Materials Project or the Crystallography Open Database and relaxing it with the learned potential PET-OMat"}, "ground_state": {"method": "r²SCAN", "program": "our DFT code", "energy_above_hull_meV_per_atom": 19, "magnetic_order": "none"}, "notes_on_the_results": {"notes": ["Within 1.5 eV of the Fermi level the density of states, per eV and atom and averaged over about 0.1 eV, is highest (1.23) at −1.45 eV. Within 1.5 eV of the Fermi level it is lowest (0.21) at +0.05 eV."]}, "run_times": {"this_property": ["Our DFT code, r²SCAN single point with density of states, 2 runs (14 atoms, 8×8×8 k-mesh, 14×14×14 k-mesh for the density of states): 2.0 to 2.4 min each on 16 vCPUs (Intel Xeon).", "Of these, the runs added for the analysis of the shells (methods run: r²SCAN) used 38 vCPU-minutes.", "Of these, the runs added for the analysis of the Fermi level (methods run: r²SCAN) used 31 vCPU-minutes.", "A calculation may also rest on runs that weren't added for it."]}}